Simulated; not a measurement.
{"formula": "Ti8MnSn2", "space_group": "Immm", "property": "plasma frequency and Fermi velocity", "method": {"name": "r²SCAN", "program": "The DFT code and BoltzTraP2 26.3.1", "known_error": "In our tests on 28 metals, its plasma frequencies missed the measured ones by 13% in the median and were mostly too high, most of all in the magnets Fe and FeSn, at 1.7 and 2.6 times the measured."}, "notes": ["BoltzTraP2 interpolated the bands from 1694 irreducible k-points. The sums over the Fermi surface are at 300 K, without spin–orbit coupling. The plasma frequency is Drude's, unscreened. All electrons are taken to have one mean free path λ, which isn't calculated. Correlations that make electrons heavier are left out.", "These are the figures of the magnetic order that is given, and can change much with that order.", "The remaining notes are on the crystal's structure and ground state.", "r²SCAN can give a metal moments that are too large, or that the real one lacks, and can choose the wrong order."], "structure": {"cell": {"a": 4.688, "b": 6.147, "c": 13.325}, "sites": [["Ti", "4g", 0, 0.2558, 0], ["Ti", "4i", 0, 0, 0.172], ["Ti", "8l", 0, 0.2388, 0.3755], ["Mn", "2b", 0, 0.5, 0.5], ["Sn", "4j", 0.5, 0, 0.311]], "relaxed_in": "r²SCAN", "starting_structure": "a calculated one from the Alexandria database"}, "values": {"plasma_frequency_eV": 1.8, "rms_fermi_velocity_1e5_m_per_s": 1.92, "resistivity_times_mean_free_path_1e-16_ohm_m2": 32.3, "lowest_plasma_frequency_eV": 1.47, "highest_plasma_frequency_eV": 2.29, "resistivity_times_mean_free_path_along_best_axis_1e-16_ohm_m2": 22.0, "resistivity_times_mean_free_path_along_worst_axis_1e-16_ohm_m2": 44.3}, "ground_state": {"method": "r²SCAN", "program": "dft", "energy_above_hull_meV_per_atom": 48, "magnetic_order": "antiferromagnetic"}, "notes_on_the_results": {"notes": ["The plasma frequency is 2.29 eV along b, 1.52 along a and 1.47 along c, with a root mean square of 1.80. On their own k-mesh, these sums have 0.59 states per eV and atom at the Fermi level.", "The resistivity times λ is 22.0 × 10⁻¹⁶ Ω m² along b, 40.3 along a and 44.3 along c, with a harmonic mean of 32.3."]}, "run_times": {"this_property": ["r²SCAN single point with band energies, 13 runs (22 atoms, 240 k-points, spin-polarised): from 49 s (bands at 48 k-points) to 3.0 min (bands at 320 k-points) on 16 vCPUs (AMD EPYC), summing to 29 min.", "BoltzTraP2, band interpolation and Boltzmann transport, 5 runs (22 atoms, 24 bands): from 4 s (48 irreducible k-points) to 20 s (1,694 irreducible k-points) on 4 vCPUs (AMD EPYC), summing to 41 s.", "Together these used 7.7 vCPU-hours."]}}